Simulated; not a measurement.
{"property": "binding energies and charge levels of a defect pair", "host": "zinc-blende GaAs", "formula": "GaAs", "space_group": "F-43m", "defect": "N on a site of As next to Si on a site of Ga", "symbol": "N_As–Si_Ga", "method": "The defects' values and the gaps are calculated by DFT, and not measured. The main ones are the hybrid HSE06's, with r²SCAN's beside them where those were obtained. The program is the DFT code, a plane-wave PAW code, at 420 eV, with one mean-value k-point in each supercell. In every functional the cell is held at r²SCAN's lattice, and the host's sites and the distances between them are r²SCAN's. At each charge r²SCAN relaxed many starts in the small cell (sites, bonds made or broken, spins and random moves), and the best of those in the main cell. HSE06 then relaxed the best few at the charges that might be stable, with further starts where a carrier might settle on one atom. In the main cell the lowest states' energies add r²SCAN's change from that k-point to a 2×2×2 mesh. Charged cells have Kumagai and Oba's correction (Phys. Rev. B 89, 195205), by our own code, with the static permittivity. Band edges are the perfect crystal's in the same functional, a hybrid's from a coarse mesh plus r²SCAN's change to a fine one, and they aren't shifted to the measured gap. As a check of the size, r²SCAN's lowest structures were relaxed again in the large cell. There is no spin–orbit coupling, dispersion term or vibrational energy. Each run's spin is collinear and fixed. Open shells with no net spin were tried only on dangling bonds in a covalent crystal, or where some moments had turned over by themselves. Holes on separate anions were mostly tried only with parallel spins, so their net spin is undecided.", "known_error": "Against 60 measured levels of pairs, most of them in Si and none a deep one in an oxide, this method's HSE06 missed by 0.09 eV on average and by at most 0.42, so close levels or spins may be in the wrong order, and 14 of the 60 came out metastable or at or beyond a band's edge. Against 18 measured binding energies HSE06 missed by 0.21 eV on average and by at most 0.74, nearly always binding too strongly. Other functionals' values weren't checked against measurements. Levels in wide-gap oxides and nitrides are probably less sure, since they move with the share of exact exchange. The large cell moved about 95% of r²SCAN's levels and bindings by 0.09 eV or less, though it tends to move a layered host's further. Searching 61 defects again, with three times the random moves, found a lower state in HSE06 for 5 of them, by 0.2 to 0.5 eV, and at 7 of 183 stable charges.", "definitions": "The two parts are nearest neighbours of their kinds of site, and an interstitial lies beside its partner or on an atom beside it. A binding energy is the separate parts' energy less the pair's, so it's positive where they attract. At a fixed charge the parts share it in the cheapest way that their counted states allow, which may leave a hole (h⁺) or an electron (e⁻) to the crystal. At a given Fermi level each has its own stable charge, and electrons come and go at that level. A neutral defect is the lowest of its neutral state and its charged ones with their carriers given to the crystal, at the band's edge or self-trapped. Each charge has the lowest sites, shape and spin that were found for it, so a level may join states on unlike sites. Levels are thermodynamic. Stable charges, structures and unlabelled values are HSE06's. A level at or just beyond an edge is of a localised state, and may lie inside the real gap, above all where HSE06's is too narrow. Another functional's values are for the same charges, from its own valence band, and may lie outside its own gap. They're left out where no such state was obtained in it, or its lowest isn't counted. A state isn't counted if a carrier has over 30% of its weight spread on the far half of the atoms, so shallow, hydrogen-like levels are missing, and such a donor or acceptor shows as charged across the gap. Nor is one in which the host breaks down at an extreme charge, by joining its anions with more holes than the parts bring or by further atoms leaving their sites, though most that have a milder charge's shape do count, as do most pairs with v_O at +2. Such states weren't searched in full. A state's energy is its cell's less the perfect cell's, with its electrons exchanged at the valence band's top and no reservoir for its atoms. Its nearest atoms are in Å from its middle. An atom's moment is the spin in its share of the cell, which can be a neighbour's dangling bond's. A small v is a vacancy.", "notes_with_values_in_HSE06_unless_they_name_another_method": [], "band_gap_eV": {"HSE06": 1.35, "r2SCAN": 0.96}, "binding_energies": {"at_fixed_charge": [{"reaction": "N_As(0) + Si_Ga(+1) → N_As–Si_Ga(+1)", "binding_eV": {"HSE06": -0.1, "r2SCAN": -0.08, "r2SCAN_in_the_large_cell": -0.08}}, {"reaction": "N_As(0) + Si_Ga(+1) + 2 e⁻ → N_As–Si_Ga(-1)", "binding_eV": {"HSE06": 0.24}}], "by_fermi_level_in_HSE06": [{"fermi_level": "the valence band's top", "reaction": "N_As(0) + Si_Ga(+1) → N_As–Si_Ga(+1)", "binding_eV": {"HSE06": -0.1}}, {"fermi_level": "mid-gap", "reaction": "N_As(0) + Si_Ga(+1) → N_As–Si_Ga(+1)", "binding_eV": {"HSE06": -0.1}}, {"fermi_level": "the conduction band's bottom", "reaction": "N_As(0) + Si_Ga(+1) + 2 e⁻ → N_As–Si_Ga(-1)", "binding_eV": {"HSE06": 0.24}}], "between_neutral_defects_in_HSE06": {"binding_eV": {"HSE06": -0.02}, "with_their_carriers_in_the_crystal": ["Si_Ga(+1)"]}, "further_apart_in_r2SCAN": {"charge": 1, "about": "Some pairings beyond nearest neighbours, on the nearest pair's kinds of site, each relaxed once at its spin, with no search. A negative energy means that it's bound more strongly.", "pairings": [{"sites_apart_Å": 4.7, "energy_above_the_nearest_pair_eV": {"r2SCAN": -0.15}}]}}, "stable_charges_in_HSE06": [1, -1], "charge_transition_levels": [{"transition": "(+1/-1)", "above_valence_band_eV": {"HSE06": 1.18, "r2SCAN": 0.93, "r2SCAN_in_the_large_cell": 0.94}, "below_conduction_band_in_HSE06_eV": 0.17}], "levels_of_metastable_charges_between": [{"transition": "(+1/0)", "above_valence_band_eV": {"HSE06": 1.27, "r2SCAN": 0.97}, "below_conduction_band_in_HSE06_eV": 0.08}, {"transition": "(0/-1)", "above_valence_band_eV": {"HSE06": 1.09, "r2SCAN": 0.89}, "below_conduction_band_in_HSE06_eV": 0.25}], "parts_alone": {"N_As": {"stable_charges_in_HSE06": [0], "charge_transition_levels": []}, "Si_Ga": {"stable_charges_in_HSE06": [1], "charge_transition_levels": []}}, "states": [{"method": "HSE06, with r²SCAN's change to the finer mesh in its energy", "charge": 1, "stable_for_fermi_levels_eV": [0.0, 1.18], "net_spin_μB": 0, "structure": "One N lies on a 4-fold site of As, with 1 Si at 1.83 Å and 3 Ga at 2.17 Å. One Si lies 0.42 Å from a 4-fold site of Ga, with 1 N at 1.83 Å and 3 As at 2.44 Å. Those two atoms are 1.83 Å apart.", "energy_eV": {"HSE06": 7622.363}, "of_which_Kumagai_Oba_correction_eV": 0.035, "nearest_atoms": ["N -0.53 0.53 -0.53", "Si 0.53 -0.53 0.53", "Ga 0.62 1.83 -1.83", "Ga -1.83 1.83 0.62", "Ga -1.83 -0.62 -1.83", "As 2.05 -2.05 -0.62", "As 2.05 0.62 2.05", "As -0.62 -2.05 2.05"]}, {"method": "HSE06, with r²SCAN's change to the finer mesh in its energy", "charge": 0, "stable_for_fermi_levels_eV": null, "net_spin_μB": 1, "structure": "One Si lies 0.45 Å from a 4-fold site of Ga, with 1 N at 1.84 Å and 3 As at 2.45 to 2.46 Å. One N lies on a 4-fold site of As, with 1 Si at 1.84 Å and 3 Ga at 2.13 to 2.15 Å. Those two atoms are 1.84 Å apart. Its largest moments, in μB, are 0.10 on Si.", "energy_eV": {"HSE06": 7623.631}, "of_which_Kumagai_Oba_correction_eV": 0}, {"method": "HSE06, with r²SCAN's change to the finer mesh in its energy", "charge": -1, "stable_for_fermi_levels_eV": [1.18, 1.35], "net_spin_μB": 0, "structure": "One Si lies between the sites, with 1 N at 1.72 Å, 3 Ga at 2.49 to 3.17 Å and 2 As at 2.56 Å. One N lies 0.63 Å from a 4-fold site of As, with 1 Si at 1.72 Å and 2 Ga at 1.95 Å. A 4-fold site of Ga is empty, 1.36 Å from the Si and 2.40 Å from the N. Those two atoms are 1.72 Å apart.", "energy_eV": {"HSE06": 7624.725}, "of_which_Kumagai_Oba_correction_eV": 0.139, "nearest_atoms": ["Si -0.27 0.27 0.52", "N -0.41 0.41 -1.18", "Ga -1.81 -0.57 -2.12", "Ga 0.57 1.81 -2.12", "As 1.84 0.75 1.88", "As -0.75 -1.84 1.88", "As 1.97 -1.97 -0.63", "Ga -2.00 2.00 0.99"], "next_state_found": {"method": "HSE06, with r²SCAN's change to the finer mesh in its energy", "higher_by_eV": {"HSE06": 0.05}, "net_spin_μB": 0, "structure": "One Ga lies between the sites, with 1 N at 1.99 Å, 2 Ga at 2.52 to 3.24 Å, 2 As at 2.60 to 2.65 Å and 1 Si at 3.21 Å. One N lies 0.79 Å from a 4-fold site of As, with 1 Si at 1.69 Å and 2 Ga at 1.94 to 1.99 Å. One Si lies 0.37 Å from a 4-fold site of Ga, with 1 N at 1.69 Å and 3 As at 2.37 to 2.49 Å. A 4-fold site of Ga is empty, 1.29 Å from the Ga, 2.68 Å from the N and 3.80 Å from the Si."}}, {"method": "HSE06, with r²SCAN's change to the finer mesh in its energy", "charge": -2, "stable_for_fermi_levels_eV": null, "net_spin_μB": 1, "structure": "One N lies 0.73 Å from a 4-fold site of As, with 1 Si at 1.71 Å and 2 Ga at 1.93 Å. One Si lies between the sites, with 1 N at 1.71 Å, 3 Ga at 2.49 to 3.11 Å and 2 As at 2.67 Å. A 4-fold site of Ga is empty, 2.55 Å from the N and 1.43 Å from the Si. Those two atoms are 1.71 Å apart. Its largest moments, in μB, are 0.16 on Si and 0.12 on Ga.", "energy_eV": {"HSE06": 7626.652}, "of_which_Kumagai_Oba_correction_eV": 0.432}], "search": {"charges_tried": [-3, -2, -1, 0, 1, 2, 3], "r2SCAN_relaxations_in_the_small_cell": 310, "r2SCAN_relaxations_in_the_main_cell": 25, "HSE06_relaxations": 11}, "host_crystal": {"lattice": "relaxed in r²SCAN", "primitive_cell_Å": ["2.8335 -2.8335 0.0000", "-2.8335 0.0000 -2.8333", "2.8335 2.8335 0.0000"], "atoms_Å": ["Ga 0.0000 0.0000 0.0000", "As 1.4167 -1.4167 -1.4167"], "static_permittivity_in_r2SCAN_xx_yy_zz": [13.6, 13.6, 13.6], "supercells": {"small": {"atoms": 64, "nearest_image_Å": 11.3}, "main": {"atoms": 216, "nearest_image_Å": 17.0, "matrix": [[3, 6, 3], [3, 0, 3], [3, 0, -3]], "k_point": [0.23, -0.23, -0.25]}, "large": {"atoms": 440, "nearest_image_Å": 23.7}}}, "run_times": ["search of many r²SCAN relaxations, four at a time, in the small cell, 10 runs (64 atoms): 1,209 to 2,152 s each on 16 vCPUs (AMD EPYC).", "r²SCAN relaxation, in the main cell: 72 s on 32 vCPUs (AMD EPYC).", "r²SCAN relaxation, in the main cell, 26 runs: 7 to 16 s each on one H100.", "HSE06 band edges, in the primitive cell (2 atoms): 15 s on 32 vCPUs (AMD EPYC).", "r²SCAN band edges, in the primitive cell, 2 runs (2 atoms): 6 to 25 s each on 32 vCPUs (AMD EPYC).", "HSE06 relaxation, in the main cell, 12 runs: 16 to 77 s each on one H100.", "r²SCAN single point, in the main cell on 2×2×2 k-points: 273 s on 32 vCPUs (AMD EPYC).", "r²SCAN single point, in the main cell on 2×2×2 k-points, 17 runs: 11 to 22 s each on one H100.", "r²SCAN single point, in the main cell, 7 runs: 5 to 8 s each on one H100.", "r²SCAN relaxation, in the large cell, 3 runs: 14 to 24 s each on one H100."]}